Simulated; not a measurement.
{"formula": "LiPbPO4", "space_group": "Pna2_1", "property": "elastic stiffness", "method": {"name": "r²SCAN, from the stresses under strains of about 1% with the atoms relaxed, at 0 K", "program": "dft", "known_error": "In our tests of r²SCAN on semiconductors and insulators without moments, the bulk modulus was typically 6% from the measured one (167 crystals), and the shear modulus 4%, mostly too high (57)."}, "notes": ["The constants are the independent ones, in Voigt's notation, with x along a and y in the plane of a and b.", "The first three moduli are a polycrystal's, as Hill's means of Reuss's and Voigt's bounds, and they give the sound speeds and the Debye temperature. The hydrostatic bulk modulus is a single crystal's, in the limit of zero pressure. The minimum conductivity is Cahill's estimate of what vibrations alone would carry in the same solid fully disordered, at high temperature, and isn't the crystal's.", "An elastically stable crystal can still have unstable vibrations.", "The values leave out spin–orbit coupling.", "The remaining notes are on the crystal's structure and ground state.", "The gap in r²SCAN is typically 20 to 30% too narrow, by our tests.", "With spin–orbit coupling a gap in r²SCAN is usually too narrow, so it needn't be nearer the real one than the gap without."], "caution": "The crystal's structure or ground state is in some doubt; see the notes after the results.", "values": {"bulk_modulus_GPa": 50.2, "shear_modulus_GPa": 30.6, "young_modulus_GPa": 76.3, "poisson_ratio": 0.25, "elastically_stable": true, "elastic_constants_GPa": {"C11": 71.1, "C12": 31.3, "C13": 27.4, "C22": 94.5, "C23": 39.7, "C33": 96.8, "C44": 44.2, "C55": 31.4, "C66": 26.3}, "density_g_per_cm3": 5.57, "hydrostatic_bulk_modulus_GPa": 49.4, "bulk_modulus_bounds_GPa": [49.4, 51.0], "shear_modulus_bounds_GPa": [29.9, 31.3], "universal_anisotropy_index": 0.27, "bulk_over_shear_modulus": 1.64, "young_moduli_along_x_y_z_GPa": [58.2, 71.9, 76.8], "linear_compressibilities_along_x_y_z_per_TPa": [9.72, 5.05, 5.51], "longitudinal_sound_speed_km_per_s": 4.04, "transverse_sound_speed_km_per_s": 2.35, "mean_sound_speed_km_per_s": 2.6, "debye_temperature_K": 328, "minimum_lattice_thermal_conductivity_W_per_m_K": 0.87}, "structure": {"cell": {"a": 8.004, "b": 18.625, "c": 4.949}, "sites": [["Li", "4a", 0.01, 0.0567, 0.0025], ["Li", "4a", 0.1773, 0.6518, 0.5], ["Pb", "4a", 0.0306, 0.2281, 0.5367], ["Pb", "4a", 0.1752, 0.4463, 0.5552], ["P", "4a", 0.2111, 0.3205, 0.996], ["P", "4a", 0.2332, 0.0712, 0.4996], ["O", "4a", 0.053, 0.3529, 0.8617], ["O", "4a", 0.0845, 0.0328, 0.367], ["O", "4a", 0.1066, 0.5269, 0.9269], ["O", "4a", 0.1365, 0.8656, 0.4184], ["O", "4a", 0.1909, 0.3174, 0.3057], ["O", "4a", 0.2147, 0.0745, 0.8078], ["O", "4a", 0.2302, 0.243, 0.8833], ["O", "4a", 0.248, 0.6478, 0.8824]], "relaxed_in": "r²SCAN", "starting_structure": "a measured one from the Crystallography Open Database"}, "ground_state": {"method": "r²SCAN", "program": "dft", "energy_above_hull_meV_per_atom": 0, "magnetic_order": "none"}, "notes_on_the_results": {"notes": ["The remaining notes are on the crystal's structure and ground state.", "The ground state's band edges weren't searched for again with spin–orbit coupling, so its gap with that may be too wide."]}, "run_times": {"this_property": ["r²SCAN relaxation in a fixed cell for the elastic constants, 7 runs (56 atoms, 24 k-points): from 42 s (5 steps) to 2.5 min (9 steps) on 16 vCPUs, summing to 11 min."]}}